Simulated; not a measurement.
{"formula": "HfNb2C3", "space_group": "P-3m1", "property": "Bader charges", "method": {"name": "r²SCAN, with Bader's analysis of the density", "program": "our DFT code", "known_error": "In our tests on over 100 crystals, our DFT code's and VASP's mean charges of an element differed by 0.01 e in the median, and by about 0.3 e at most, in perchlorates, where our DFT code's match a calculation with all the electrons."}, "notes": ["Sites are numbered by element in the order of the structure's list, and are given only where an element's atoms differ by 0.05 e or more.", "A Bader charge is not an oxidation state: in a salt it's usually smaller, and in an alloy it also counts how the atoms share the space.", "Our own script averages the atoms' charges, and gives any maximum of the density on a bond between two like atoms of a non-metal or metalloid to those atoms.", "Electrons between the atoms, as in an electride, count as an atom's unless the density has a maximum there.", "The values leave out spin–orbit coupling."], "values": {"mean_charges_e": {"Hf": 2.06, "Nb": 1.85, "C": -1.92}, "charges_of_unlike_sites_e": {"C1": -1.86, "C2": -1.95}, "mean_basin_volumes_Å3": {"Hf": 10.8, "Nb": 11.0, "C": 12.3}}, "structure": {"cell": {"a": 3.206, "c": 7.841}, "sites": [["Hf", "1a", 0, 0, 0], ["Nb", "2d", "1/3", "2/3", 0.3399], ["C", "1b", 0, 0, 0.5], ["C", "2d", "1/3", "2/3", 0.828]], "relaxed_in": "r²SCAN", "starting_structure": "a calculated one from the Open Quantum Materials Database"}, "ground_state": {"method": "r²SCAN", "program": "our DFT code", "energy_above_hull_meV_per_atom": 0, "magnetic_order": "none"}, "run_times": {"this_property": ["Our DFT code, r²SCAN single point with Bader charges (6 atoms, 1,125 k-points): 10 s on 4 vCPUs (AMD EPYC)."]}}